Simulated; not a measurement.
{"formula": "CaMg2Al2N4", "space_group": "Cm", "property": "spontaneous polarisation and its reversal", "method": {"name": "r²SCAN, by the Berry phase along a path from a relaxed non-polar structure, at 0 K", "program": "The DFT code, with our own scripts for that structure, the path, the branch and the barrier", "known_error": "The error of these figures isn't known, since our tests against measurement counted no such run."}, "notes": ["References were sought only in the crystal's primitive cell. An antipolar order that needs a larger cell wasn't tried, and could lie far lower, even below the crystal.", "The search can miss a real ferroelectric, as in our tests it did NaNO₂, which reverses by turning its groups.", "The remaining notes are on the crystal's structure and ground state.", "The gap in r²SCAN is typically 20 to 30% too narrow, by our tests."], "caution": "Some of these results are doubtful; see the notes after them.", "structure": {"cell": {"a": 11.291, "b": 3.264, "c": 8.027, "beta": 133.36}, "sites": [["Ca", "2a", 0, 0, 0], ["Mg", "2a", 0.1978, 0, 0.8375], ["Mg", "2a", 0.6685, 0, 0.4817], ["Al", "2a", 0.412, 0, 0.6134], ["Al", "2a", 0.8458, 0, 0.2077], ["N", "2a", 0.2853, 0, 0.6865], ["N", "2a", 0.4304, 0, 0.1884], ["N", "2a", 0.6258, 0, 0.9077], ["N", "2a", 0.8577, 0, 0.4523]], "relaxed_in": "r²SCAN", "starting_structure": "a calculated one, made by putting other elements into a structure from the Materials Project or the Crystallography Open Database and relaxing it with the learned potential PET-OMat"}, "values": {"spontaneous_polarisation_μC_per_cm2": null, "switching_barrier_upper_bound_meV_per_atom": null, "polar_well_depth_upper_bound_meV_per_atom": null, "ideal_switching_field_upper_bound_MV_per_cm": null}, "ground_state": {"method": "r²SCAN", "program": "dft", "energy_above_hull_meV_per_atom": 8, "magnetic_order": "none"}, "notes_on_the_results": {"notes": ["This run failed a check, so its figures are only in these notes, as calculated, and aren't given as values. The route that was found is so long and so high that it says little of the crystal's own polarisation.", "The polarisation came out as 180 μC/cm², along [−0.07 0 1]. The polarisation is the change from the reference, a non-polar structure halfway to the reversed crystal, on the one branch that the Berry phase follows over 10 points of a path from there to the crystal, which are interpolated and not relaxed. It is the charge that this route carries, and one that moves other atoms, or turns whole molecules, can give another size or the opposite sign.", "Relaxed with its symmetry held, the reference has space group P-1, and came out 203 meV per atom above the crystal.", "With its own axes and origin, it has a = 3.314 Å, b = 5.617 Å, c = 6.229 Å, alpha = 75.27°, beta = 75.13° and gamma = 85.83°, with Ca at 1a (0, 0, 0), Mg at 1c (0, 0.5, 0), Mg at 1f (0.5, 0, 0.5), Al at 2i (0.3223, 0.4846, 0.3448), N at 2i (0.1914, 0.3444, 0.6707) and N at 2i (0.4347, 0.2457, 0.183).", "From the reference to the crystal, the crystal's sites move along the polarisation by Ca +0.91, Mg1 +0.04, Mg2 +1.44, Al1 +2.01, Al2 +0.38, N1 −0.13, N2 +0.29, N3 −0.56 and N4 +0.40 Å, measured from the mean of the N atoms. The largest shift in any direction is 2.17 Å, of Al.", "Barrier to reversal: at most 609 meV per atom, at 43% of the way from the crystal to the reference. The points between the two are interpolated and not relaxed, so the hump may be far smaller or absent on a better path, and another route could be easier. Without the hump, the barrier would be the reference's own height.", "Ideal switching field: at most 168 MV/cm, from the path's steepest slope of the energy against the polarisation, with the whole crystal turning over at once. Real crystals switch at far lower fields, by moving the walls between domains, if they don't break down first.", "The path has a gap at every point that was calculated, and the reference's is 2.14 eV.", "Another reference, in space group P-1, lies 691 meV per atom above the crystal. Its unrelaxed path's barrier is 691 meV per atom. By that route the polarisation would be 117 μC/cm² along [1 0 −0.14], since other atoms end in other places, and so more or less charge is carried across the crystal.", "The search found only far references, which take a large shear, or a shift of over 1.2 Å for some atom or 0.56 Å as a root mean square. A real crystal may well not switch by so long a route.", "A path with a barrier of over 300 meV per atom doesn't show that a field could reverse the crystal.", "The remaining notes are on the crystal's structure and ground state.", "The crystal lies 8 meV per atom above another structure of this formula, one from our own calculations in space group P4/m."]}, "run_times": {"this_property": ["The learned potential PET-OMat, screening of polarisation-switching paths (9 atoms, 2 paths): 11 s on 4 vCPUs (Intel Xeon).", "r²SCAN relaxation, 4 runs (9 atoms): from 5 s (96 k-points, 2 steps) to 11 s (96 k-points, 10 steps) on 16 vCPUs (AMD EPYC), summing to 29 s.", "r²SCAN single point, 2 runs (9 atoms): 7 s (360 k-points) and 9 s (300 k-points) on 16 vCPUs.", "r²SCAN single point with band energies, 2 runs (9 atoms): 7 s (96 k-points, bands at 287 k-points) and 8 s (216 k-points, bands at 482 k-points) on 16 vCPUs (AMD EPYC).", "r²SCAN single point with band energies, 3 runs (9 atoms): from 8 s (96 k-points, bands at 15 k-points) to 29 s (216 k-points, bands at 7 k-points) on 4 vCPUs, summing to 51 s.", "r²SCAN single point with Berry-phase polarisation, 20 runs (9 atoms, 10×10×10 k-mesh): 12 to 52 s each on 16 vCPUs, summing to 7.1 min.", "Together these used 2.2 vCPU-hours."]}}